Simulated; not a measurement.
{"formula": "SrTiO3", "space_group": "Pm-3m", "property": "a dopant's or impurity's charge states, levels and formation energy", "of": {"defect": "Zr on Sr's site"}, "series": ["Guests on Sr's site in SrTiO3 (Pm-3m)", "Zr on Sr's site in different crystals"], "results": {"r²SCAN": {"method": {"name": "r²SCAN supercell at one k-point, searched from several starting structures in PBEsol, corrected for its size, and set against HSE06's band edges, with the energies of the states that are stable or nearly so from a larger supercell of 130 atoms", "program": "VASP 6.6.1 for the supercells and the alignment of the band edges, and our DFT code for the host's permittivities, gap in HSE06 and competing phases, with our own scripts for the search, the relaxations and the size correction", "known_error": "As it's run here, against 33 measured levels of 4d and 5d metals on a site (21 in Si or Ge), this method was 0.18 eV off on average, or 14% of the gap (35% at worst), and mostly too high, where guessing mid-gap is 26% off. Any that it didn't find in the gap (5) count as at its edge. That passed our mark. The tests of the method as it's run here weren't blind: the calculation, and our rules for which values count, were refined after results on those cases had been seen, though nothing was fitted to them. Formation energies were checked only for 8 interstitial 3d metals in Si, and were 0.43 eV (16%) from measured ones on average, and mostly too low.", "formation_energies": "They are VASP's, all lowered by 0.04 eV, which is our DFT code's difference from it on single points at a charge of +2, each with its own elements. That is because VASP's PAW files here are lighter."}, "values": {"host_band_gap_in_HSE06_eV": 3.33, "stable_charges": [2, 1, 0], "further_charges_may_be_stable": true, "transition_levels": [{"charges": "+2/+1", "rests_on": "a hydrogen-like model with r²SCAN's band mass", "above_valence_band_eV": 3.33, "below_conduction_band_eV": 0.0, "kind": "shallow donor"}, {"charges": "+1/0", "rests_on": "a hydrogen-like model with r²SCAN's band mass", "above_valence_band_eV": 3.33, "below_conduction_band_eV": 0.0, "kind": "shallow donor"}], "formation_energy_with_fermi_level_at_valence_band_top_eV": {"+2": -5.41, "+1": -2.08, "0": 1.25}, "formation_energy_with_fermi_level_in_mid_gap_eV": -2.08, "growth_for_these_energies": {"favours_the_defect": "most", "chemical_potentials_from_elements_at_0_K_eV": {"Zr": -1.88, "Sr": -2.26}, "in_equilibrium_with": ["solid TiO from the Materials Project", "solid ZrO₂ from the Materials Project"]}}, "bader_charges": {"method": "Bader's partition of r²SCAN's density in our DFT code, on VASP's structures and spins, in units of e. They are usually much smaller than formal charges.", "by_the_cell's_charge": {"+2": {"guest": 2.64, "atom_that_it_replaces": 1.63, "nearest_neighbours": [{"element": "O", "count": 6, "mean_charge": -1.32, "in_the_perfect_crystal": -1.32}]}}}, "second_code": {"method": "Our DFT code repeated the stable states in r²SCAN as single points on VASP's structures and spins, with its own PAW files and its own energies of the elements. It then searched each for a lower electronic state, with the spin free and the atoms held. The structures, the band edges, any change in a larger supercell and any hydrogen-like estimate are taken from the first calculation, so those aren't checked.", "formation_energy_from_the_elements_in_mid_gap": {"VASP_eV": -1.65, "dft_eV": -1.7, "difference_as_percent": -2.7}, "search_by_charge": {"+2": "It found no state more than 0.05 eV lower."}}}, "HSE06": {"method": {"name": "HSE06 supercell at one k-point, with the atoms relaxed from where r²SCAN left them after a search in PBEsol, and corrected for its size, with r²SCAN's changes of energy in a larger supercell of 130 atoms", "program": "Our DFT code, after the semilocal runs in VASP 6.6.1, with our own scripts for the search, the relaxations and the size correction", "known_error": "As it's run here, against 33 measured levels of 4d and 5d metals on a site (21 in Si or Ge), this method was 0.12 eV off on average, or 10% of the gap (32% at worst), and mostly too high, where guessing mid-gap is 26% off. Any that it didn't find in the gap (6) count as at its edge. That passed our mark. The tests of the method as it's run here weren't blind: the calculation, and our rules for which values count, were refined after results on those cases had been seen, though nothing was fitted to them."}, "values": {"host_band_gap_eV": 3.33, "stable_charges": [2, 1, 0], "further_charges_may_be_stable": true, "transition_levels": [{"charges": "+2/+1", "rests_on": "a hydrogen-like model with r²SCAN's band mass", "above_valence_band_eV": 3.33, "below_conduction_band_eV": 0.0, "kind": "shallow donor"}, {"charges": "+1/0", "rests_on": "a hydrogen-like model with r²SCAN's band mass", "above_valence_band_eV": 3.33, "below_conduction_band_eV": 0.0, "kind": "shallow donor"}]}}, "DD-RSH-CAM": {"method": {"name": "DD-RSH-CAM supercell at one k-point, with the atoms relaxed from where r²SCAN left them after a search in PBEsol, and corrected for its size, with r²SCAN's changes of energy in a larger supercell of 130 atoms", "program": "Our DFT code, after the semilocal runs in VASP 6.6.1, with our own scripts for the search, the relaxations and the size correction", "known_error": "As it's run here, against 31 measured levels of 4d and 5d metals on a site (21 in Si or Ge), this method was 0.17 eV off on average, or 13% of the gap (32% at worst), and mostly too high, where guessing mid-gap is 25% off. Any that it didn't find in the gap (6) count as at its edge. That passed our mark. It gave no value for 2 more. The tests of the method as it's run here weren't blind: the calculation, and our rules for which values count, were refined after results on those cases had been seen, though nothing was fitted to them."}, "values": {"host_band_gap_eV": 4.27, "stable_charges": [2, 1, 0], "further_charges_may_be_stable": true, "transition_levels": [{"charges": "+2/+1", "above_valence_band_eV": 3.87, "below_conduction_band_eV": 0.4}, {"charges": "+1/0", "above_valence_band_eV": null, "below_conduction_band_eV": null}], "capture_of_a_carrier": {"charge_before": 1, "captures": "hole", "zero_phonon_line_eV": 3.87, "relaxation_energy_eV": 1.01, "mean_phonon_energy_meV": 93, "huang_rhys_factor": 10.9, "classical_barrier_to_nonradiative_capture_eV": 2.03, "emission_peak_if_radiative_eV": 2.86, "emission_width_at_300_K_eV": 0.74}}}}, "agreement": "The functionals r²SCAN, HSE06 and DD-RSH-CAM agree that this defect can turn positive (a donor level), and that it is stable at a charge of +2, +1 and 0. A level counts here however deep it is, and needn't dope the crystal. Further charges may be stable in each. Of the levels that can be compared, (+2/+1) differs most: r²SCAN, HSE06 and DD-RSH-CAM put it 100%, 100% and 91% of the way up their gaps, and differ by 9% of the gap. In r²SCAN and HSE06 it is taken as shallow, with a hydrogen-like model's depth. Levels that aren't settled in DD-RSH-CAM are left out of this comparison, and may differ more. These results aren't independent: the hybrids start from r²SCAN's structures and spins, or from each other's, and try no other charge, and r²SCAN takes HSE06's band edges.", "formation_energy_from_the_elements_in_mid_gap": {"about": "The guest comes from its element at 0 K, and any atom that it replaces returns to its own, so no compound limits their chemical potentials. The Fermi level is in the middle of HSE06's gap, and each method has its own lowest charge there. The elements have r²SCAN's structures and magnetic orders in each method, but for weak moments and moves worth under 0.05 eV, and any change that r²SCAN found in a larger supercell is added in each. Unless it's noted otherwise, the r²SCAN and rev-vdW-DF2 values are VASP's, shifted by our DFT code's difference from it on single points in r²SCAN. The HSE06 value comes from the same code and supercells as its levels, with no dispersion forces. The rev-vdW-DF2 value comes from single points in VASP on r²SCAN's structures and spins, at each charge within 0.5 eV of the lowest in r²SCAN. HSE06's and rev-vdW-DF2's formation energies haven't been checked against measurements. HSE06's value rests on elemental Zr, and a hybrid is poorly suited to a metal with partly filled d bands.", "r²SCAN": {"program": "VASP, shifted towards our DFT code", "charge": 2, "energy_eV": -1.7}, "HSE06": {"program": "our DFT code", "charge": 2, "energy_eV": -1.99, "by_charge_with_fermi_level_at_valence_band_top_eV": {"+2": -5.33}}, "rev-vdW-DF2": {"program": "VASP, shifted towards our DFT code", "charge": 2, "energy_eV": -1.39}, "agreement": {"on_the_sign": "they agree", "spread_eV": 0.6, "spread_as_percent_of_the_mean_size": 35}}, "explaining_quantities": {"about": "These are for the first supercell, and the charges that came out stable, except those whose energy is only an estimate. Each functional relaxes from the last one's structure, and stops once it's predicted to gain under 8 meV more (16 in r²SCAN, after its first step), so distances may be a few hundredths of an Å off its own minimum, or still the last one's. One k-point can split bonds that should be equal, by as much as 6% for a soft centre in a narrow gap, and so a splitting of that size doesn't show a real distortion. A guest's move off its site may be false too. Orbitals are Kohn–Sham ones at the supercell's one k-point, which misses the band edges, and count from that functional's own valence-band top with no correction for the cell's charge, so they aren't transition levels. The nearest atoms needn't all be bonded.", "host_band_edges_on_r²SCAN's_structure_with_the_mean_potentials_aligned": {"r²SCAN": {"valence_band_top_eV": 0.0, "conduction_band_bottom_eV": 2.24}, "HSE06": {"valence_band_top_eV": -0.7, "conduction_band_bottom_eV": 2.63}}, "r²SCAN": {"moments_and_shares": "within VASP's atomic spheres", "nearest_atoms_of_the_replaced_atom_Å": {"O": [2.76, 2.76, 2.76, 2.76, 2.76, 2.76, 2.76, 2.76, 2.76, 2.76, 2.76, 2.76]}, "by_charge": {"+2": {"nearest_atoms_Å": {"O": [2.08, 2.15, 2.18, 2.19, 2.23, 2.24, 3.2, 3.22], "Ti": [3.02, 3.02, 3.25, 3.27]}, "guest_off_its_site_Å": 0.71, "largest_move_of_a_host_atom_Å": 0.5, "the_cell's_moment_μB": 0, "highest_filled_orbital": {"eV": -0.37, "percent_on_the_guest": 0}, "lowest_empty_orbital": {"eV": 2.63, "percent_on_the_guest": 1}}}}, "HSE06": {"moments_and_shares": "Hirshfeld's and Voronoi's, in our DFT code", "nearest_atoms_of_the_replaced_atom_Å": {"O": [2.76, 2.76, 2.76, 2.76, 2.76, 2.76, 2.76, 2.76, 2.76, 2.76, 2.76, 2.76]}, "by_charge": {"+2": {"nearest_atoms_Å": {"O": [2.03, 2.13, 2.13, 2.14, 2.25, 2.25, 3.21, 3.22], "Ti": [3.0, 3.01, 3.24, 3.26]}, "guest_off_its_site_Å": 0.75, "largest_move_of_a_host_atom_Å": 0.5, "the_cell's_moment_μB": 0, "highest_filled_orbital": {"eV": -0.39, "percent_on_the_guest": 0}, "lowest_empty_orbital": {"eV": 3.85, "percent_on_the_guest": 1}}}}, "DD-RSH-CAM": {"moments_and_shares": "Hirshfeld's and Voronoi's, in our DFT code", "nearest_atoms_of_the_replaced_atom_Å": {"O": [2.76, 2.76, 2.76, 2.76, 2.76, 2.76, 2.76, 2.76, 2.76, 2.76, 2.76, 2.76]}, "by_charge": {"+2": {"nearest_atoms_Å": {"O": [2.02, 2.13, 2.14, 2.14, 2.26, 2.27, 3.2, 3.2], "Ti": [3.0, 3.01, 3.24, 3.26]}, "guest_off_its_site_Å": 0.76, "largest_move_of_a_host_atom_Å": 0.48, "the_cell's_moment_μB": 0, "highest_filled_orbital": {"eV": -0.38, "percent_on_the_guest": 0}, "lowest_empty_orbital": {"eV": 4.79, "percent_on_the_guest": 1}}, "+1": {"nearest_atoms_Å": {"O": [2.03, 2.13, 2.14, 2.15, 2.19, 2.26, 3.22, 3.24], "Ti": [2.98, 2.98, 3.25, 3.26]}, "guest_off_its_site_Å": 0.78, "largest_move_of_a_host_atom_Å": 0.53, "the_cell's_moment_μB": 1, "moment_on_the_guest_μB": 0.0, "highest_filled_orbital": {"eV": 2.29, "percent_on_the_guest": 0}, "lowest_empty_orbital": {"eV": 4.97, "percent_on_the_guest": 1}}}}}, "structure": {"host": {"relaxed_in": "r²SCAN", "relaxed_by": "our DFT code", "cell": {"a": 3.907}, "sites": [["Sr", "1a", 0, 0, 0], ["Ti", "1b", 0.5, 0.5, 0.5], ["O", "3c", 0, 0.5, 0.5]], "starting_structure": "a measured one from the Crystallography Open Database"}, "defect_in_r²SCAN": {"supercell_vectors_Å": [[3.907, 7.813, 3.907], [3.907, 3.907, -7.813], [-3.907, 7.813, -3.907]], "the_16_nearest_atoms_from_the_guest_by_charge_Å": {"+2": [["O", -1.43, 0.0, -1.51], ["O", -0.84, 0.0, 1.98], ["O", -1.14, -1.84, 0.25], ["O", -1.16, 1.84, 0.25], ["O", 0.72, 1.52, -1.47], ["O", 0.71, -1.51, -1.49], ["Ti", -1.35, -2.04, -1.76], ["Ti", -1.35, 2.04, -1.77], ["O", 0.74, 2.19, 2.21], ["O", 0.73, -2.17, 2.26], ["Ti", -1.31, 1.98, 2.22], ["Ti", -1.32, -1.98, 2.24], ["O", 2.5, 0.01, 2.23], ["O", 2.72, -1.97, 0.28], ["O", 2.77, 1.97, 0.28], ["Sr", -3.4, 0.01, 0.25]]}}}, "notes": {"on all the methods": ["The perfect crystal gains by a distortion that a defect or a carrier set off in another calculation, so it is probably unstable at 0 K. These numbers count from the undistorted form, and a state whose cell has taken up that distortion comes out too low.", "Charges from +2 to 0 were calculated, in a supercell of 60 atoms whose images lie 9.6 Å apart. There, at one mean-value k-point, away from Γ, VASP relaxed 23 defect structures with PBEsol, and then, with r²SCAN, the best at each charge that the defect held. A relaxation stops, often at its first step in the second functional, once it is predicted to gain under 4 meV more in the first or 8 meV in the second (16 after its first step), and that gain is counted. One that runs out of steps may have up to 50 meV left. The size correction (after Kumagai and Oba) uses a static permittivity taken as over 200. In our DFT code's perturbation theory with r²SCAN a polar vibration is imaginary, at 91i cm⁻¹, so the crystal has no static permittivity of its own, and that vibration is taken as real and very soft. Of the structures in PBEsol, 12 began from random distortions, at a charge of +2. Where PBEsol left other forms near the best there, the lowest few were relaxed in r²SCAN too. That stage found no clearly lower state that is counted.", "Only the nearest neighbours are listed, so longer bonds may be left out.", "Every value leaves out spin–orbit coupling, which in r²SCAN narrows the host's gap by 0.02 eV (1%).", "The host was relaxed with its symmetry kept. On a coarser k-mesh that both codes took, VASP's gap with the supercell's PAW files differs from our DFT code's in HSE06 by −0.077 eV (−2.3%), and in DD-RSH-CAM by −0.089 eV (−2.1%). The conduction-band bottom is set by our DFT code's gap, so depths below it from VASP's cells would change by as much against VASP's own.", "DD-RSH-CAM's share of exact exchange comes from the electronic permittivity in r²SCAN, and wasn't made self-consistent. Fitted to the screening in the random-phase approximation on r²SCAN's bands, its inverse range is 1.43 Å⁻¹.", "The search can still miss a lower structure. In 91 settled defects of a random sample, twelve further random starting structures at each charge that they held lowered the least energy at some Fermi level by over 0.1 eV in 11, in r²SCAN's first supercell. The median of those falls was 0.4 eV (17% of the gap), and the largest 1.9 eV. Counting unstable charges too, 27 of 424 states fell by over 0.1 eV. This record's values include no such further random structures.", "To scale any error here, 0.1 eV is 3% of this crystal's gap in HSE06. The tests and other runs of ours that the methods' notes cite mostly used earlier builds of the programs."], "on r²SCAN": ["Aligned by the mean electrostatic potential, HSE06's valence-band top lies 0.70 eV below r²SCAN's, and its conduction-band bottom 0.39 eV above r²SCAN's, whose gap is 2.24 eV with the supercell's settings. Unless it is said below, a deep level stays put while those edges move, so its depth changes by that edge's shift.", "With r²SCAN, VASP also relaxed the states that are stable or nearly so in a larger supercell, of 130 atoms whose images lie 12.4 Å apart, and corrected them likewise. That changed their energies by −0.05 eV at +2. The results include those changes, while the structures are the first cell's. Any other charge takes the change of the nearest one that was repeated. Counting from the valence-band top, the first cell alone gave (+2/+1) shallow, under 0.01 eV from the conduction-band bottom by a hydrogen-like model; (+1/0) shallow, under 0.01 eV from the conduction-band bottom by a hydrogen-like model.", "The level (+2/+1) is shallow: no deeper state of its electron was found by a search that began in PBEsol, and a hydrogen-like model with a calculated band mass of 0.89 free-electron masses binds it by under 0.01 eV. The level (+1/0) is shallow: no deeper state of its electron was found by a search that began in PBEsol, and a hydrogen-like model with a calculated band mass of 0.89 free-electron masses binds it by under 0.01 eV.", "At a charge of +2, it has 6 O at 2.08 to 2.24 Å, where Sr had 12 O at 2.76 Å (of which 6 O are now 3.20 to 3.42 Å away), and lies 0.7 Å off the site.", "Where Zr has a partly filled d or f shell, its levels are less sure, since r²SCAN misplaces such a shell. No run was made at a negative charge, since the search stops where PBEsol shows no level of the defect's own for more electrons, so such a state isn't ruled out.", "O₂ is taken as no richer than at 1000 K and 1 bar, and all else is at 0 K. With the Fermi level less than 2.71 eV above the valence-band top its energy is below zero, so it would form until it had pushed the Fermi level back.", "In such a compound of Ti, HSE06's gap may be too wide as well as too narrow, and the levels' depths err with it. The edges' error also passes into the formation energies of charged states, and of those with a shallow or localised carrier.", "The chemical potentials rest on energies at 0 K in r²SCAN, by our DFT code, of the elements, the host and any competing phases, each relaxed within its symmetry and searched for lower magnetic states in small cells. Those phases were picked from lists of known and predicted crystals by earlier calculations and learned potentials' estimates, so one may have been missed. Unmeasured cells that seem to be only the host with a little of the guest weren't counted.", "The formation energy depends only on the difference between the two chemical potentials, and other pairs may give the same."], "on HSE06": ["Our DFT code then relaxed the perfect cell and two of the defect's structures in HSE06, on the same lattice. The perfect cell's atoms hardly moved. The valence-band top is the perfect cell's highest level, moved by HSE06's step from its k-point to the true top, and the gap of 3.3 eV is HSE06's by our DFT code.", "At each structure's end our DFT code searched for a lower electronic state, with the net spin free. The atoms were held in that search, so it can miss a state that is lower only once they have moved. For the states that count it found none more than 0.03 eV lower.", "With r²SCAN, VASP also relaxed the states that are stable or nearly so in a larger supercell, of 130 atoms whose images lie 12.4 Å apart, and corrected them likewise. That changed their energies by −0.05 eV at +2. HSE06 wasn't run in that cell, and its energies at those charges are given the same changes. Any other charge takes the change of the nearest one that was repeated.", "As the Fermi level rises through the gap, the defect's charge goes from +2 to +1, then 0. (+2/+1) is shallow: no deeper state of its electron was found, and a hydrogen-like model with a calculated band mass of 0.89 free-electron masses binds it by under 0.01 eV. (+1/0) is shallow: no deeper state of its electron was found, and a hydrogen-like model with a calculated band mass of 0.89 free-electron masses binds it by under 0.01 eV. No negative state was found to be stable in the gap.", "Counting from the valence-band top, the study from r²SCAN's energies, in the same gap, has (+2/+1) shallow, under 0.01 eV from the conduction-band bottom by a hydrogen-like model; (+1/0) shallow, under 0.01 eV from the conduction-band bottom by a hydrogen-like model.", "At a charge of +2, it has 6 O at 2.03 to 2.25 Å, where Sr had 12 O at 2.76 Å (of which 6 O are now 3.21 to 3.46 Å away), and lies 0.8 Å off the site.", "The defect's own relaxation in HSE06 gained 0.09 eV at +2 and 0.17 eV at +1.", "Where Zr has a partly filled d or f shell, its levels are less sure, since its starting structures and spins come from semilocal functionals, and a hybrid too can misplace such a shell. No run was made at a negative charge, since the search stops where PBEsol shows no level of the defect's own for more electrons, so such a state isn't ruled out.", "A shallow level's depth isn't the hybrid's own, since the model takes the mass and permittivity that the study in r²SCAN used. In such a compound of Ti, HSE06's gap may be too wide as well as too narrow, and the levels' depths err with it."], "on DD-RSH-CAM": ["Our DFT code then relaxed the perfect cell and two of the defect's structures in DD-RSH-CAM, on the same lattice. The perfect cell's atoms hardly moved. The valence-band top is the perfect cell's highest level, moved by DD-RSH-CAM's step from its k-point to the true top, and the gap of 4.3 eV is DD-RSH-CAM's by our DFT code. DD-RSH-CAM's share of exact exchange falls from 100% at short range to 18% at long range, which is the inverse of the crystal's electronic permittivity, and is half way between at 0.3 Å. Where a band edge is made of d levels whose shell isn't full, DD-RSH-CAM's gap can be far too wide: by 1 to 3 eV in the monoxides from MnO to NiO (Liu et al., 2020, J. Phys.: Condens. Matter 32, 015502). In our tests it is 0.7 eV too wide in TiO₂, whose shell is empty, and in LiCoO₂, whose cobalt has no moment, it is 6.5 eV where HSE06 gives 4.2.", "At each structure's end our DFT code searched for a lower electronic state, with the net spin free. The atoms were held in that search, so it can miss a state that is lower only once they have moved. For the states that count it found none more than 0.03 eV lower.", "With r²SCAN, VASP also relaxed the states that are stable or nearly so in a larger supercell, of 130 atoms whose images lie 12.4 Å apart, and corrected them likewise. That changed their energies by −0.05 eV at +2. DD-RSH-CAM wasn't run in that cell, and its energies at those charges are given the same changes. Any other charge takes the change of the nearest one that was repeated.", "As the Fermi level rises through the gap, the defect's charge goes from +2 to +1, then 0. (+2/+1) lies 3.87 eV above the valence-band top and 0.40 eV below the conduction-band bottom. (+1/0) isn't settled: at a charge of 0, a further electron may well be held like the one before it, but this method can't show by how much. It isn't known whether the defect can turn negative.", "Counting from the valence-band top, the study from r²SCAN's energies, in HSE06's gap of 3.3 eV, has (+2/+1) shallow, under 0.01 eV from the conduction-band bottom by a hydrogen-like model; (+1/0) shallow, under 0.01 eV from the conduction-band bottom by a hydrogen-like model.", "At a charge of +2, it has 6 O at 2.02 to 2.27 Å, where Sr had 12 O at 2.76 Å (of which 6 O are now 3.20 to 3.48 Å away), and lies 0.8 Å off the site. At a charge of +1, with one unpaired electron and 81% of the atoms' spin on one Ti, it has 6 O at 2.03 to 2.26 Å, where Sr had 12 O at 2.76 Å (of which 6 O are now 3.22 to 3.48 Å away), and lies 0.8 Å off the site.", "The defect's own relaxation in DD-RSH-CAM gained 0.13 eV at +2 and 0.57 eV at +1.", "At a charge of +1 the defect can capture a hole from the valence-band top, which frees 3.87 eV. The atoms then move, by 1.2 amu^½ Å in mass-weighted distance, and give 1.01 eV to phonons, so the emission peaks at 2.86 eV. Of that relaxation, 0.36 eV is the correction for the cell's size, mostly for the ions' polarisation beyond it. The motion and its forces are only those within the cell. By the forces that set off that motion, the phonons' mean energy is 93 meV, and so the Huang–Rhys factor is 11. That makes the band 0.72 eV wide at half its height in the cold, and 0.74 eV at 300 K. The two states' parabolas cross 2.0 eV up, which is the classical barrier to capture without light. Any error in DD-RSH-CAM's gap passes into these energies. Stiff modes rule the phonons' mean energy, so the Huang–Rhys factor is a lower bound. This isn't the light of a transition within Zr's own d or f shells, which wasn't calculated. This hybrid's light, as it's calculated here, wasn't checked against measurement.", "Where Zr has a partly filled d or f shell, its levels are less sure, since its starting structures and spins come from semilocal functionals, and a hybrid too can misplace such a shell."]}, "run_times": ["HSE06 single point, with a search for lower states, in our DFT code (60 atoms): 207 s on 8 vCPUs (AMD EPYC).", "HSE06 relaxation, with a search for lower states, in our DFT code, 3 runs (60 atoms): 83 to 1,071 s each on 8 vCPUs (AMD EPYC).", "HSE06 band edges of the host in our DFT code (5 atoms): 6 s on 16 vCPUs (AMD EPYC).", "DD-RSH-CAM single point, with a search for lower states, in our DFT code, 2 runs (60 atoms): 241 to 386 s each on 8 vCPUs (AMD EPYC, Intel Xeon).", "DD-RSH-CAM relaxation, with a search for lower states, in our DFT code, 3 runs (60 atoms): 120 to 2,676 s each on 8 vCPUs (AMD EPYC).", "DD-RSH-CAM band edges of the host in our DFT code (5 atoms): 7 s on 16 vCPUs (AMD EPYC).", "HSE06 single point of a reference in our DFT code, 2 runs (1 to 2 atoms): 17 to 41 s each on 8 vCPUs (AMD EPYC).", "r²SCAN single point, with a search for lower states, in our DFT code, 2 runs (60 atoms): 43 to 56 s each on 8 vCPUs (AMD EPYC, Intel Xeon).", "r²SCAN single point of a reference in our DFT code, 2 runs (1 to 2 atoms): 3 to 8 s each on 8 vCPUs (AMD EPYC)."]}